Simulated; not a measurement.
{"formula": "TaV2O6", "space_group": "Amm2", "property": "phonon spectrum", "method": {"name": "harmonic phonons by finite displacements in r²SCAN+U", "program": "The DFT code for the forces and phonopy 4.13 for the interpolation, with our own scripts for the force constants and sums", "known_error": "In our tests of r²SCAN on magnetic insulators, mostly with a U, the highest optical frequency at Γ, without any longitudinal shift, was typically 1% from the measured one and at worst 35% (17 crystals), and the entropy, which lacks the spins' part, up to 22% too low (4)."}, "notes": ["The force constants are from frozen waves at 10 distinct wavevectors, on a superlattice that is at least 13 Å across.", "The LO–TO splitting is from Born charges and ε∞ found by perturbation theory with PBEsol+U, on the crystal as relaxed in PBEsol+U, with a U of 2.4 eV on V, so the longitudinal modes and the highest frequency are less sure than the rest.", "The sums over the modes are given whether or not the crystal survives to each temperature, and leave out anharmonicity, thermal expansion and the spins' part.", "An instability between the calculated wavevectors could be missed, as could a weak one to a uniform strain.", "The Debye temperature is that of a Debye spectrum with the same mean frequency, and can lie far from the usual one, which rests on the sound waves.", "The dispersion's lines are in the reciprocal axes of the conventional cell, and run from Γ up to the wave that doubles the primitive cell. A point with * is interpolated, which is least sure for the lowest branches, and can make a real mode imaginary. At ζ = 0 the longitudinal modes have their shift for that direction.", "Wavevectors q are in the reciprocal axes of the conventional cell.", "The values leave out spin–orbit coupling.", "The remaining notes are on the crystal's structure and ground state.", "In our tests on oxides, the gap in r²SCAN with a U missed measured ones by 0.5 eV on average, and was about as often too wide as too narrow.", "r²SCAN+U can choose the wrong magnetic order, or give one to a crystal that really has none.", "With a U, an order of the d orbitals can distort a crystal far more than it really does."], "caution": "Some of these results are doubtful; see the notes after them.", "values": {"has_imaginary_modes": false, "highest_frequency_cm-1": 825, "optical_frequencies_at_gamma_cm-1": [71, 94, 123, 149, 181, 185, 202, 209, 216, 236, 238, 257, 274, 280, 304, 305, 305, 305, 322, 325, 332, 339, 341, 341, 362, 382, 390, 405, 414, 422, 424, 430, 440, 458, 472, 483, 496, 508, 525, 526, 538, 553, 565, 576, 618, 624, 630, 658, 691, 803, 825], "frequencies_at_zone_boundary_cm-1": {"q = (1/2, 0, 0)": [57, 68, 72, 75, 124, 132, 153, 173, 174, 176, 211, 221, 225, 231, 278, 282, 288, 303, 307, 309, 322, 322, 322, 325, 330, 346, 359, 368, 399, 406, 415, 426, 428, 437, 450, 458, 460, 474, 505, 506, 511, 513, 537, 543, 563, 567, 581, 622, 633, 653, 674, 703, 807, 823], "q = (0, 0, 1)": [63, 79, 88, 90, 100, 114, 179, 182, 186, 197, 224, 228, 238, 265, 275, 276, 284, 286, 302, 303, 313, 322, 325, 336, 339, 348, 355, 356, 378, 380, 389, 402, 409, 413, 443, 452, 458, 471, 471, 479, 496, 502, 503, 526, 546, 568, 582, 617, 652, 664, 664, 707, 803, 813], "q = (1/2, 0, 1)": [64, 80, 94, 99, 139, 140, 153, 165, 208, 219, 237, 238, 242, 243, 250, 265, 265, 276, 285, 289, 294, 322, 325, 326, 327, 362, 375, 385, 389, 390, 395, 400, 406, 445, 448, 448, 452, 464, 470, 482, 495, 506, 510, 522, 536, 548, 590, 629, 636, 658, 690, 693, 803, 813], "q = (0, 1/2, 1/2)": [75, 92, 116, 127, 133, 142, 171, 183, 183, 196, 202, 226, 244, 257, 264, 270, 277, 285, 300, 301, 305, 317, 323, 325, 331, 344, 349, 368, 379, 391, 394, 411, 420, 426, 428, 450, 453, 469, 485, 508, 522, 544, 548, 568, 584, 587, 591, 618, 622, 643, 670, 685, 799, 813], "q = (1/2, 1/2, 1/2)": [88, 96, 112, 125, 136, 142, 175, 177, 192, 202, 223, 226, 237, 247, 254, 261, 268, 286, 292, 298, 306, 315, 320, 323, 333, 340, 360, 369, 376, 391, 396, 414, 418, 435, 441, 448, 462, 475, 488, 491, 526, 536, 558, 571, 580, 584, 589, 609, 630, 650, 662, 685, 801, 809]}, "dispersion_cm-1": {"(ζ, 0, 0)": {"ζ = 0": [0, 0, 0, 71, 94, 129, 149, 181, 190, 209, 216, 235, 237, 239, 269, 274, 296, 304, 305, 305, 305, 322, 327, 332, 341, 341, 363, 382, 389, 389, 414, 422, 423, 424, 440, 457, 472, 483, 496, 504, 520, 525, 526, 553, 556, 565, 576, 620, 630, 658, 666, 698, 803, 825], "ζ = 1/4*": [37, 40, 71, 72, 89, 138, 155, 167, 183, 202, 212, 219, 230, 251, 271, 276, 288, 297, 304, 312, 314, 322, 326, 333, 340, 349, 349, 374, 396, 400, 414, 422, 430, 430, 441, 458, 468, 479, 498, 508, 515, 519, 532, 546, 561, 567, 578, 621, 632, 655, 670, 700, 805, 824], "ζ = 1/2": [57, 68, 72, 75, 124, 132, 153, 173, 174, 176, 211, 221, 225, 231, 278, 282, 288, 303, 307, 309, 322, 322, 322, 325, 330, 346, 359, 368, 399, 406, 415, 426, 428, 437, 450, 458, 460, 474, 505, 506, 511, 513, 537, 543, 563, 567, 581, 622, 633, 653, 674, 703, 807, 823]}, "(0, ζ, 0)": {"ζ = 0": [0, 0, 0, 71, 94, 123, 149, 181, 185, 202, 216, 223, 239, 243, 257, 280, 286, 304, 305, 305, 322, 325, 332, 339, 340, 341, 362, 363, 382, 390, 405, 414, 424, 426, 430, 441, 458, 472, 483, 497, 508, 525, 538, 553, 565, 576, 618, 624, 630, 648, 658, 691, 803, 825], "ζ = 1/2": [62, 72, 95, 107, 118, 133, 178, 184, 193, 205, 209, 219, 240, 242, 248, 270, 280, 283, 299, 300, 308, 316, 320, 334, 347, 353, 361, 366, 380, 392, 403, 415, 416, 426, 429, 446, 457, 467, 470, 511, 520, 523, 532, 550, 559, 593, 604, 605, 631, 634, 672, 692, 805, 813], "ζ = 1": [63, 79, 88, 90, 100, 114, 179, 182, 186, 197, 224, 228, 238, 265, 275, 276, 284, 286, 302, 303, 313, 322, 325, 336, 339, 348, 355, 356, 378, 380, 389, 402, 409, 413, 443, 452, 458, 471, 471, 479, 496, 502, 503, 526, 546, 568, 582, 617, 652, 664, 664, 707, 803, 813]}, "(0, 0, ζ)": {"ζ = 0": [0, 0, 0, 71, 98, 123, 149, 181, 185, 202, 209, 234, 235, 239, 257, 274, 280, 305, 305, 305, 322, 325, 327, 339, 341, 341, 363, 367, 385, 389, 405, 417, 422, 424, 430, 440, 458, 472, 487, 496, 508, 526, 526, 538, 560, 576, 618, 624, 629, 651, 685, 691, 806, 825], "ζ = 1/2": [59, 73, 75, 94, 129, 141, 171, 177, 186, 212, 212, 213, 236, 258, 264, 272, 283, 295, 298, 301, 307, 311, 316, 339, 348, 350, 359, 364, 377, 386, 401, 405, 406, 417, 442, 445, 452, 476, 487, 491, 500, 523, 532, 536, 579, 585, 591, 612, 638, 655, 690, 692, 796, 820], "ζ = 1": [63, 79, 88, 90, 100, 114, 179, 182, 186, 197, 224, 228, 238, 265, 275, 276, 284, 286, 302, 303, 313, 322, 325, 336, 339, 348, 355, 356, 378, 380, 389, 402, 409, 413, 443, 452, 458, 471, 471, 479, 496, 502, 503, 526, 546, 568, 582, 617, 652, 664, 664, 707, 803, 813]}}, "density_of_states": {"bin_width_cm-1": 50, "percent_of_modes": [0, 5, 6, 6, 9, 10, 12, 9, 10, 7, 7, 6, 5, 4, 0, 1, 3]}, "mean_frequency_cm-1": 382, "mean_frequency_by_element_cm-1": {"Ta": 156, "V": 299, "O": 447}, "debye_temperature_of_the_mean_frequency_K": 732, "widest_gap_cm-1": 89, "branch_groups": [{"branches": 52, "range_cm-1": [0, 707], "kinetic_energy_percent": {"O": 66, "V": 23, "Ta": 12}}, {"branches": 2, "range_cm-1": [796, 825], "kinetic_energy_percent": {"O": 96}}], "zero_point_energy_meV_per_atom": 71.0, "vibrational_free_energy_meV_per_atom": {"50 K": 71, "100 K": 70, "200 K": 63, "298 K": 49, "600 K": -29, "1000 K": -187}, "vibrational_entropy_J_per_K_mol_atoms": {"50 K": 0.8, "100 K": 3.4, "200 K": 10.3, "298 K": 16.9, "600 K": 31.7, "1000 K": 43.8}, "isochoric_heat_capacity_J_per_K_mol_atoms": {"50 K": 1.9, "100 K": 6.2, "200 K": 14.2, "298 K": 18.6, "600 K": 23.0, "1000 K": 24.2}, "isochoric_specific_heat_at_298_K_J_per_g_K": 0.441, "mean_on_site_force_constant_N_per_m": {"Ta": 402, "V": 313, "O": 214}, "rms_displacement_along_one_axis_at_298_K_Å": {"Ta": 0.06, "V": 0.06, "O": 0.071}, "rms_displacement_along_one_axis_at_0_K_Å": {"Ta": 0.028, "V": 0.037, "O": 0.053}, "rms_displacement_by_axis_at_298_K_Å": {"Ta": {"a": 0.059, "b": 0.064, "c": 0.057}, "V": {"a": 0.056, "b": 0.062, "c": 0.061}, "O": {"a": 0.067, "b": 0.073, "c": 0.073}}}, "structure": {"cell": {"a": 9.049, "b": 6.5, "c": 6.526}, "sites": [["Ta", "2a", 0, 0, 0], ["Ta", "2b", 0.5, 0, 0.4671], ["V", "4c", 0.1658, 0, 0.4961], ["V", "4c", 0.3328, 0, 0.9718], ["O", "2a", 0, 0, 0.2915], ["O", "2a", 0, 0, 0.684], ["O", "4c", 0.3346, 0, 0.2878], ["O", "4c", 0.3391, 0, 0.697], ["O", "4e", 0.5, 0.195, 0.9948], ["O", "8f", 0.1686, 0.1967, 0.9867]], "relaxed_in": "r²SCAN+U (U = 1 eV on V)", "starting_structure": "a calculated one from the Alexandria database"}, "ground_state": {"method": "r²SCAN+U", "program": "dft", "energy_above_hull_meV_per_atom": 7, "magnetic_order": "ferromagnetic"}, "notes_on_the_results": {"notes": ["The optical frequencies at Γ are without the shift of the longitudinal modes, which takes none above the highest.", "The zone's boundary is listed only where a wave doubles the cell. The softest mode there has 74% of its kinetic energy on Ta and 17% on V, and moves the atoms mostly along b. Ta moves furthest.", "The forces are those of its calculated ferromagnetic order at 0 K.", "Its d or f orbitals are ordered, and how its modes split depends on which of their states the search found.", "The remaining notes are on the crystal's structure and ground state.", "The crystal's relaxation began in space group P4_2/mnm with 18 atoms in the primitive cell, and didn't keep that symmetry."]}, "run_times": {"this_property": ["r²SCAN+U single point, 206 runs (spin-polarised): from 55 s (18 atoms, 384 k-points) to 19 min (72 atoms, 96 k-points) on 16 vCPUs, summing to 23 h.", "PBEsol+U single point, 5 runs (18 atoms, spin-polarised): from 11 s (32 k-points, light settings) to 59 s (192 k-points) on 4 vCPUs (Intel Xeon), summing to 2.3 min.", "PBEsol+U single point (18 atoms, 256 k-points, spin-polarised): 13 s on 16 vCPUs (AMD EPYC).", "PBEsol+U search for the lowest filling of the orbitals, 2 runs (18 atoms, 16 k-points, spin-polarised, light settings): 17 s to 1.9 min each on 4 vCPUs (Intel Xeon).", "PBEsol+U relaxation (18 atoms, 100 k-points, spin-polarised, 9 steps): 18 s on 16 vCPUs (AMD EPYC).", "PBEsol+U single point with band energies (18 atoms, 192 k-points, bands at 111 k-points, spin-polarised): 29 s on 16 vCPUs (Intel Xeon).", "PBEsol+U single point with band energies (18 atoms, 192 k-points, bands at 11 k-points, spin-polarised): 38 s on 4 vCPUs (Intel Xeon).", "PBEsol+U DFPT permittivity and Born charges with their ground state (18 atoms, 192 k-points, further k-points of its own for the field's response, spin-polarised): 1.9 min on 16 vCPUs (Intel Xeon).", "phonopy, phonon spectrum and thermal properties from given force constants (18 atoms): 4 s on 4 vCPUs (AMD EPYC).", "phonopy, phonon density of states from given force constants (18 atoms): 2 s on 4 vCPUs (AMD EPYC).", "phonopy, phonon dispersion from given force constants (18 atoms): 3 s on 4 vCPUs (AMD EPYC).", "Together these used 373 vCPU-hours."]}}